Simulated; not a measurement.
{"series": "In in place of B at the dislocations of BP", "what_changes": "the dislocation", "about": "These values are gathered from the members' own records, and the series may have further members that aren't given here. A pair of members is compared in the methods that have both. The methods disagree on it if two put it in opposite orders, each by more than any stated margin, and it's otherwise too close to tell if one is within that margin. Signs are counted likewise. A percentage is null where the mean size is within the margin. Agreement between methods doesn't show that they're right.", "quantities": [{"quantity": "the binding energy at the best place found, with the Fermi level at mid-gap unless a note says otherwise, in eV (positive for attraction)", "methods_and_checks": ["Plane-wave PAW DFT, on periodic arrays of dislocations 1 to 4 nm apart. r²SCAN relaxed the structures, and the other methods are single points. This kind of calculation missed its small check against measurements. In Si, r²SCAN binds neutral O 44% and neutral B 90% more strongly than measured, and neutral Au 53% more weakly, though measurements average over sites. A weaker check of sites, mostly against images of nitride alloys, passed with 9 of 10: in eight cases in GaN, AlN and diamond (four from one experiment) r²SCAN puts the solute on the observed side of the core, as its size alone would, and in GaN it picks the dislocation that gathers more Al, but not the one that gathers more Mg. Binding energies in other hosts, and the charge levels, are unchecked."], "members": [{"member": "30° Shockley partial (B core)", "r²SCAN": 1.27, "HSE06": 1.27, "dielectric-dependent r²SCAN hybrid": 1.28}, {"member": "30° Shockley partial (P core)", "r²SCAN": 1.46, "HSE06": 1.46, "dielectric-dependent r²SCAN hybrid": 1.48}], "agreement": {"margin": 0.03, "all methods": {"on_each_member's_sign": {"agree": 2, "disagree": 0}, "on_each_pair's_order": {"agree": 1, "disagree": 0}}, "HSE06 against r²SCAN": {"on_each_member's_sign": {"agree": 2, "disagree": 0}, "on_each_pair's_order": {"agree": 1, "disagree": 0}, "mean_difference": 0.0, "mean_absolute_difference_as_percent_of_the_mean_size": 0.0, "mean_absolute_difference_in_changes_between_members_as_percent_of_their_mean_size": 0.0}, "dielectric-dependent r²SCAN hybrid against r²SCAN": {"on_each_member's_sign": {"agree": 2, "disagree": 0}, "on_each_pair's_order": {"agree": 1, "disagree": 0}, "mean_difference": 0.015, "mean_absolute_difference_as_percent_of_the_mean_size": 1.1, "mean_absolute_difference_in_changes_between_members_as_percent_of_their_mean_size": 5.3}}}]}